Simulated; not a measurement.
{"formula": "SrAl2O4", "space_group": "P6_3", "property": "point defect", "of": {"defect": "Pm on Sr's site", "site": ["Sr", "2b", "1/3", "2/3", 0.478]}, "method": {"name": "r²SCAN supercell at one k-point, searched from several starting structures in PBEsol, corrected for its size, and set against HSE06's band edges, with the 4f electrons of Pm held in the core, as many as Pm³⁺ has", "program": "VASP 6.6.1, with our DFT code for the band edges and the permittivity, and pydefect 0.10.1 for the correction", "known_error": "This sort of defect wasn't checked systematically, but donors' levels deeper than 0.1 eV were 0.4 eV from measured ones on average, and anion vacancies' 0.6 eV; any level at which the 4f shell of Pm gains or loses an electron is missing, and so is any charge that needs one; formation energies were 0.5 eV off for Schottky and Frenkel pairs, nearly all in halides, and a like calculation of neutral oxygen vacancies was 0.8 eV off."}, "notes": ["The remaining notes are on the crystal's structure and ground state.", "A real form can lie above another if it is made at high pressure or temperature. DFT can also misrank two forms, as r²SCAN puts rutile above anatase, and hcp Co above bcc.", "The gap in r²SCAN is typically 20 to 30% too narrow, by our tests."], "caution": "Some of these results are doubtful; see the notes after them.", "structure": {"cell": {"a": 8.905, "c": 8.401}, "sites": [["Sr", "2a", 0, 0, 0], ["Sr", "2b", "1/3", "2/3", 0.0163], ["Sr", "2b", "1/3", "2/3", 0.478], ["Al", "6c", 0.016, 0.3391, 0.3122], ["Al", "6c", 0.0201, 0.3364, 0.7045], ["O", "6c", 0.0935, 0.5514, 0.2397], ["O", "6c", 0.0948, 0.3677, 0.5079], ["O", "6c", 0.1113, 0.231, 0.2202], ["O", "6c", 0.2081, 0.418, 0.8214]], "relaxed_in": "r²SCAN", "starting_structure": "a calculated one from the Materials Project"}, "values": {"host_band_gap_eV": 5.83, "stable_charges": [1, 0], "further_charges_may_be_stable": true, "transition_levels": [{"charges": "+1/0", "above_valence_band_eV": 5.27, "below_conduction_band_eV": 0.56, "kind": "electron localised at the defect"}], "formation_energy_with_fermi_level_at_valence_band_top_eV": {"+1": -3.82, "0": 1.45, "-1": 8.16}, "formation_energy_with_fermi_level_in_mid_gap_eV": -0.9, "growth_for_these_energies": {"favours_the_defect": "most", "chemical_potentials_from_elements_at_0_K_eV": {"Pm": -1.3, "Sr": -0.84}, "in_equilibrium_with": ["solid Sr₃Al₄O₉ (structure by analogy)", "solid Sr₂Al₆O₁₁ from the Materials Project", "solid PmAl₃ from the Materials Project", "solid PmAlO₃ (structure by analogy)"]}, "unpaired_electrons_outside_4f_shells": {"+1": 0, "0": 1}, "capture_of_a_carrier": {"charge_before": 0, "captures": "hole", "zero_phonon_line_eV": 5.27, "relaxation_energy_eV": 1.18, "mean_phonon_energy_meV": 58, "huang_rhys_factor": 20.6, "classical_barrier_to_nonradiative_capture_eV": 3.53, "emission_peak_if_radiative_eV": 4.09, "emission_width_at_300_K_eV": 0.69}}, "ground_state": {"method": "r²SCAN", "program": "our DFT code", "energy_above_hull_meV_per_atom": 7, "magnetic_order": "none"}, "notes_on_the_results": {"notes": ["Charges from +1 to −1 were calculated, in a supercell of 126 atoms whose images lie 12.2 Å apart. There, at one mean-value k-point, away from Γ, VASP relaxed 13 defect structures with PBEsol, and then, with r²SCAN, the best at each charge that the defect held. A relaxation stops, often at its first step in the second functional, once it is predicted to gain under 4 meV more in the first or 8 meV in the second, and that gain is counted. One that runs out of steps may have up to 50 meV left. The size correction (after Kumagai and Oba) uses a static permittivity of 10.0 to 10.1 by axis. Of three sites it is on the one that is lowest at a charge of +1, by 0.21 and 0.39 eV in PBEsol. Its other charges were started only there, and on another site its levels may differ.", "Aligned by the mean electrostatic potential, HSE06's valence-band top lies 0.81 eV below r²SCAN's, and its conduction-band bottom 0.21 eV above r²SCAN's, whose gap is 4.80 eV with the supercell's settings. Unless it is said below, a deep level stays put while those edges move, so its depth changes by that edge's shift.", "At the level (+1/0) the electron is localised on a single Pm (one with 6 O neighbours). Its energy is taken from the orbital that it fills, in the distorted cell with that orbital empty, since r²SCAN would spread it out, and moves with the conduction-band bottom from r²SCAN to HSE06. It isn't known whether the defect can turn negative, since no starting structure put a second electron into the first one's distortion.", "At a charge of +1, it has 6 O at 2.30 to 2.52 Å, where Sr had 6 O at 2.45 to 2.73 Å. At a charge of 0 the defect has the localised electron. 69% of its orbital is on one Pm. The Pm's 6 bonds to O, of 2.30 to 2.52 Å, lengthen by between 0.01 and 0.15 Å. Farther out, two O at 3.61 Å move most, by 0.33 Å outwards.", "At a charge of 0 the defect can capture a hole from the valence-band top, which frees 5.27 eV. The atoms then move, by 3.7 amu^½ Å in mass-weighted distance, and give 1.18 eV to phonons, so the emission peaks at 4.09 eV. Of that relaxation, 0.42 eV is the correction for the cell's size, mostly for the ions' polarisation beyond it. The motion and its forces are only those within the cell. By the forces that set off that motion, the phonons' mean energy is 58 meV, and so the Huang–Rhys factor is 21. That makes the band 0.62 eV wide at half its height in the cold, and 0.69 eV at 300 K. The two states' parabolas cross 3.5 eV up, which is the classical barrier to capture without light. Any error in HSE06's gap passes into these energies. Stiff modes rule the phonons' mean energy, so the Huang–Rhys factor is a lower bound. This isn't the light of a transition within Pm's own d or f shells, which wasn't calculated. The hole is taken from its band's edge, though by this method it first traps itself in this crystal, by 0.98 eV, which would lower the zero-phonon line by as much. In our tests in GaN, this method's emission peaks were 0.15 to 0.9 eV too low.", "The 4f electrons of Pm are held in the core, so any band edge, level or trapping that they would bring is left out. At a charge of −1 the extra electrons spread widely from each of the search's usual starting structures that settled in PBEsol, whose conduction band lies too low. So four distorted starting structures were relaxed again at a k-point where that band lies 0.61 eV higher. The lowest structure that kept those electrons localised was relaxed in r²SCAN at the usual k-point, and kept them there too.", "O₂ is taken as no richer than at 1000 K and 1 bar, and all else is at 0 K. With the Fermi level less than 3.82 eV above the valence-band top its energy is below zero, so it would form until it had pushed the Fermi level back.", "Only the nearest neighbours are listed, so longer bonds may be left out. HSE06 often makes so wide a gap too narrow, by a few tenths of an eV or, in the widest, by over 2 eV, so levels may lie further from one edge or both than is given, and one just inside the true gap may be missed. The edges' error also passes into the formation energies of charged states, and of those with a shallow or localised carrier.", "The remaining notes are on the crystal's structure and ground state.", "The crystal lies 7 meV per atom above another structure of this formula, a measured one (COD 2002284) in space group P2_1."]}, "run_times": {"this_property": ["Our DFT code, r²SCAN single point (42 atoms, 3×3×3 k-mesh): 24 s on 4 vCPUs (AMD EPYC).", "Our DFT code, HSE06 single point (42 atoms, 3×3×3 k-mesh): 2.6 min on 16 vCPUs (AMD EPYC).", "Our DFT code, r²SCAN single point with band energies (42 atoms, 4×4×4 k-mesh, bands at 4 k-points): 15 s on 16 vCPUs (AMD EPYC).", "Our DFT code, r²SCAN DFPT Γ-point phonons, permittivity and Born charges with their ground state (42 atoms, 3×3×3 k-mesh, further k-points of its own for the field's response): 3.4 min on 16 vCPUs (AMD EPYC).", "pydefect, finite-size charge corrections, 16 runs: 2 to 7 s each on 4 vCPUs (AMD EPYC), summing to 46 s.", "Its runs, timed or not, include those on the perfect crystal, and any on an element, but not those behind its hull of competing phases."]}}